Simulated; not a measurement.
{"formula": "Ti2PdIn", "space_group": "P4/mmm", "property": "plasma frequency and Fermi velocity", "method": {"name": "r²SCAN", "program": "The DFT code and BoltzTraP2 26.3.1", "known_error": "In our tests on 28 metals, its plasma frequencies missed the measured ones by 13% in the median and were mostly too high, most of all in the magnets Fe and FeSn, at 1.7 and 2.6 times the measured."}, "notes": ["BoltzTraP2 interpolated the bands from 270 irreducible k-points. The sums over the Fermi surface are at 300 K, without spin–orbit coupling. The plasma frequency is Drude's, unscreened. All electrons are taken to have one mean free path λ, which isn't calculated. Correlations that make electrons heavier are left out.", "These are the figures of the magnetic order that is given, and can change much with that order.", "The remaining notes are on the crystal's structure and ground state.", "r²SCAN can give a metal moments that are too large, or that the real one lacks, and can choose the wrong order."], "values": {"plasma_frequency_eV": 3.52, "rms_fermi_velocity_1e5_m_per_s": 4.19, "resistivity_times_mean_free_path_1e-16_ohm_m2": 17.6, "lowest_plasma_frequency_eV": 2.53, "highest_plasma_frequency_eV": 3.92, "resistivity_times_mean_free_path_along_best_axis_1e-16_ohm_m2": 14.0, "resistivity_times_mean_free_path_along_worst_axis_1e-16_ohm_m2": 36.4}, "structure": {"cell": {"a": 2.911, "c": 8.191}, "sites": [["Ti", "2g", 0, 0, 0.2263], ["Pd", "1c", 0.5, 0.5, 0], ["In", "1d", 0.5, 0.5, 0.5]], "relaxed_in": "r²SCAN", "starting_structure": "a calculated one from the Alexandria database"}, "ground_state": {"method": "r²SCAN", "program": "dft", "energy_above_hull_meV_per_atom": 25, "magnetic_order": "antiferromagnetic"}, "notes_on_the_results": {"notes": ["The plasma frequency is 3.92 eV in the ab plane and 2.53 along c, with a root mean square of 3.52. On their own k-mesh, these sums have 0.47 states per eV and atom at the Fermi level.", "The resistivity times λ is 14.0 × 10⁻¹⁶ Ω m² in the ab plane and 36.4 along c, with a harmonic mean of 17.6."]}, "run_times": {"this_property": ["r²SCAN single point with band energies, 3 runs (4 atoms, 3,072 k-points, spin-polarised): from 18 s (bands at 270 k-points) to 57 s (bands at 105 k-points) on 16 vCPUs (Intel Xeon), summing to 1.7 min.", "BoltzTraP2, band interpolation and Boltzmann transport, 2 runs (4 atoms, 6 bands): 7 s (270 irreducible k-points) and 8 s (105 irreducible k-points) on 4 vCPUs (AMD EPYC).", "Together these used 28 vCPU-minutes."]}}